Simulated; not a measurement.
{"fragment": "H", "formula": "H", "covered_by": "C*, 13 in the cell, or 11.6 a nm²", "face": "Mo(110)", "about": "Part of a network of reactions for the thermal atomic layer deposition of Mo on itself. The slab was cut from the crystal at rev-vdW-DF2's lattice (a = 3.149 Å), and is 6.7 Å thick, with its lowest 50% of atoms held. In rev-vdW-DF2's tests of this slab with Cl, CO and an adatom, a finer k-mesh than the energies' moved an energy of adsorption by up to 0.03 eV (1.5%), a wider cell (where the site was the same) by 0.02 eV (0.8%), and more held layers by 0.02 eV (0.9%), where the percentages are of those energies' mean size. ", "method": "Plane-wave PAW DFT in our DFT code. rev-vdW-DF2 made the structures and vibrations, from starts that learned potentials proposed, and r²SCAN+rVV10, optB88-vdW and RPBE are single points on those structures. optB88-vdW is close kin to rev-vdW-DF2, so their agreement shows little. RPBE has no dispersion, so it binds large fragments too weakly, to the slab and to each other. A star marks what is adsorbed. Energies are electronic, with no zero-point energy unless they say so. PET-MAD ran with D3 dispersion. The slab is Mo64, with its lowest 32 atoms held, in a cell of 1.12 nm² by 22.5 Å, with a dipole correction. Its k-mesh is 2×2 shifted for structures and 3×3 for energies, which are extrapolated from a Gaussian smearing of 0.2 eV. Each energy had a search for lower electronic states. rev-vdW-DF2's also tested for a magnet, and the other methods have spin only where it found one. In a bond or a structure the slab's atoms are marked (s) and the layer's (l), and z is from the slab's highest atom under the layer alone. Atoms count as bonded within 1.22 times the sum of their covalent radii plus 0.1 Å, and hollows of different stacking aren't told apart. Wavenumbers are with the slab held still, so by the reduced mass the stretch of a bond to one of its atoms is too low, by up to about half where that atom is much the lighter. The layer is held still too, so the stretch of a heavy atom's bond to one of its light atoms can be several times too low. The layer's copies are spectators, and whatever the equation names is added to them. Every structure has that same count, which stay whole on the slab but are arranged anew, and its energy is taken against the layer alone, as its own search arranged it, which needn't be the lowest way. What is added can squeeze the spectators into the rest of a small cell, which can cost more than on a wide face at this coverage. Only a metal atom that is added, bare or in a complex, may bond to spectators, and not if one of its ligands is their like. Any other bond to one counts as another species, and so as another step. Whether such a layer would form, or last at a process's temperature, isn't tested here.", "the_layer_alone_in_rev-vdW-DF2": {"copies_by_their_bonds": {"C to 5 Mo": 7, "C to 3 Mo": 3, "C to 4 Mo": 2, "C to 6 Mo": 1}, "copies_under_a_slab_atom": 6, "it_rebuilds_the_face": "It moves atoms of the slab by up to about 1.6 Å."}, "known_errors": ["Against 9 binding energies of H, O and small molecules on Ru, Rh and Ir, derived from measurements, the mean absolute error was 0.33 eV (29% of the mean size) in rev-vdW-DF2, 0.49 (43%) in r²SCAN+rVV10, 0.33 (29%) in optB88-vdW and 0.29 (25%) in RPBE. In rev-vdW-DF2, all of them were too strong. RPBE's error is mostly that of NH₃ and two alkanes, which it binds too weakly or not at all. In rev-vdW-DF2, 7 differences between them of over 0.2 eV (0.61 on average) were 25% off, and 100% had the right sign. So rev-vdW-DF2 missed our pass mark (0.2 eV and 25%, with differences under 50% off and 85% right in sign). Trends between faces are barely tested. No measured case had a halogen, a precursor or a large ligand, or was on Mo or a compound.", "That check is of clean faces. Among spectators only two values were checked, water's binding among O on Ru and CO's barrier to burning among O on Rh (with 0.44 of a layer, against the measured 0.5), and the mean absolute error was 0.18 eV (20% of the mean size) in rev-vdW-DF2, 0.33 (37%) in r²SCAN+rVV10, 0.18 (21%) in optB88-vdW and 0.27 (30%) in RPBE. These are too few for a pass.", "A lower arrangement may exist. A fragment that is no step's reactant has seldom had such a start.", "Of 161 random states and tops on covered faces, a search twice as long from another seed found one lower by over 0.1 eV for 29 (18%), by 1.12 eV at most, and only a higher one for 25. It found one for 1 of the 2 that had none.", "In 14 random cases with no spin in the narrower cells, VASP's r²SCAN+rVV10 gave the saddles' heights over their two ends within 0.008 eV of this program's on average (1.0% of their mean size), and 0.04 eV at worst."], "search": "The learned potential PET-MAD relaxed 56 starts, and then 32 changes to the lowest. Some were set aside, as two spectators came within bonding distance (11 starts); it bonded to a spectator (2 starts). Another learned potential relaxed the lowest again. DFT relaxed 4 of the proposed structures.", "reaction": "0.5 H2(g) → H*", "its_energy_eV": {"covered": {"rev-vdW-DF2": -0.64, "r²SCAN+rVV10": -0.74, "optB88-vdW": -0.59, "RPBE": -0.49, "range": "0.25 eV, 41% of their mean size (0.15 eV without RPBE)", "signs": "agree"}, "clean": {"rev-vdW-DF2": -0.7, "r²SCAN+rVV10": -0.81, "optB88-vdW": -0.67, "RPBE": -0.58}}, "rise_from_the_clean_face_eV": {"rev-vdW-DF2": 0.07, "r²SCAN+rVV10": 0.07, "optB88-vdW": 0.09, "RPBE": 0.09, "range": "0.02 eV, of values near zero (0.02 eV without RPBE)", "signs": "agree"}, "in_rev-vdW-DF2": {"bonded": "H to 3 Mo", "bonded_on_the_clean_face": "H to 3 Mo", "bonds_to_the_slab_Å": {"H1–Mo(s)": [1.87, 1.98, 2.08]}, "bader_charge_e": -0.41, "work_function_eV": {"the_layer_alone": 4.96, "with_it": 4.99}, "wavenumbers_cm-1": "623 1019 1318", "to_the_nearest_spectators_Å": ["H1–C(l) 2.61", "H1–C(l) 3.27", "H1–C(l) 3.54"], "structure_Å": "H1 0.00 0.00 -0.30; Mo(s) -0.11 -1.48 -1.45; Mo(s) -1.43 0.91 -1.33; Mo(s) 1.30 0.99 -1.59; C(l) -1.09 2.34 0.01; C(l) 1.44 -2.80 -1.20; C(l) -1.54 -2.95 -1.52"}, "notes_on_the_results": {"doubts": ["H*, with the layer, moves an atom of the slab by about 1.64 Å, so it doesn't simply lie on the face as that was cut."]}, "run_times": ["a search for a fragment's layers with the learned potential PET-MAD (82 atoms): 2,179 s on 16 vCPUs (AMD EPYC).", "anneals by molecular dynamics, and relaxations with a learned potential, and not DFT (77 atoms): 88 s on one shared H100.", "relaxations with a learned potential, and not DFT, 2 runs (77 to 78 atoms): 2 s each on one shared H100.", "rev-vdW-DF2 relaxation of a slab in our DFT code, 8 runs (77 to 78 atoms): 50 to 450 s each on 16 vCPUs (AMD EPYC, Intel Xeon).", "rev-vdW-DF2 single point on a slab in our DFT code, with a search for lower electronic states, 3 runs (77 to 78 atoms): 27 to 349 s each on 16 vCPUs (AMD EPYC).", "a search for a fragment's poses with the learned potential PET-MAD (65 atoms): 28 s on 16 vCPUs (AMD EPYC).", "a search for a fragment's poses among spectators with the learned potential PET-MAD (78 atoms): 173 s on 16 vCPUs (Intel Xeon).", "r²SCAN+rVV10 single point on a slab in our DFT code, with a search for lower electronic states, 2 runs (77 to 78 atoms): 110 to 213 s each on 16 vCPUs (AMD EPYC, Intel Xeon).", "optB88-vdW single point on a slab in our DFT code, with a search for lower electronic states, 2 runs (77 to 78 atoms): 45 to 81 s each on 16 vCPUs (AMD EPYC, Intel Xeon).", "RPBE single point on a slab in our DFT code, with a search for lower electronic states, 2 runs (77 to 78 atoms): 33 to 53 s each on 16 vCPUs (AMD EPYC, Intel Xeon).", "rev-vdW-DF2 force constants of an adsorbate by finite differences in our DFT code (78 atoms): 150 s on 16 vCPUs (Intel Xeon)."]}